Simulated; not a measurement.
{"formula": "CrSe", "space_group": "P6_3/mmc", "property": "relaxed structure and formation energy", "method": {"name": "r²SCAN", "program": "dft", "known_error": "On magnetic metals in our tests, it missed measured formation enthalpies by 0.08 eV per atom and volumes by 2% on average. Its competing phases and elements may have used any of our builds. Put on one zero, their energies agreed within 0.13 meV per atom in nine of ten, but about one magnetic run in fifty ended in another state."}, "notes": ["A learned potential took the relaxation's first steps, and DFT finished it. No distortion of lower symmetry was looked for, except any that an order of spins or orbitals brings, so the crystal may be unstable against one.", "The hull is built from a list of measured and predicted phases of these elements, in the same method. Most of those were relaxed by a learned potential and then loosely by DFT, which in a few left the potential's cell as it was.", "In our tests the cohesive energies of 22 transition metals missed by 0.4 eV per atom on average, and a compound carries its elements' errors in proportion.", "The states at the Fermi level are averaged over about 0.1 eV.", "The formation energy is relative to antiferromagnetic bcc Cr and trigonal Se.", "A real form can lie above another if it is made at high pressure or temperature. DFT can also misrank two forms, as r²SCAN puts rutile above anatase, and hcp Co above bcc.", "Without a U, r²SCAN can turn an insulating sulfide or selenide with moments into a metal, as r²SCAN did GaV₄S₈ in our tests, though most such metals had no gap in HSE06 either.", "r²SCAN can give a metal moments that are too large, or that the real one lacks, and can choose the wrong order.", "r²SCAN's large moments on Cr made several metals' volumes over 5% too large in our tests.", "r²SCAN puts the magnetic metals Cr, Fe and Co too low in energy beside many of their compounds, so this crystal's energy above the hull may be too high."], "caution": "Some of these results are doubtful; see the notes after them.", "structure": {"cell": {"a": 3.779, "c": 6.226}, "sites": [["Cr", "2a", 0, 0, 0], ["Se", "2c", "1/3", "2/3", 0.25]], "relaxed_in": "r²SCAN", "before_relaxation": {"source": "a measured one from the Crystallography Open Database", "space_group": "P6_3/mmc", "cell": {"a": 3.71, "c": 6.03}, "sites": [["Cr", "2a", 0, 0, 0], ["Se", "2c", "1/3", "2/3", 0.25]]}}, "values": {"formation_energy_eV_per_atom": -0.685, "energy_above_hull_meV_per_atom": 38, "cohesive_energy_eV_per_atom": 3.69, "band_gap_eV": 0.0, "states_at_fermi_level_per_eV_per_atom": 0.32, "unenhanced_sommerfeld_coefficient_mJ_per_K2_per_mol_of_atoms": 0.75, "density_g_per_cm3": 5.65, "volume_Å3_per_atom": 19.25, "magnetic_order": "ferromagnetic", "kind_of_order_is_decided_in_this_method": true, "net_moment_μB_per_formula_unit": 4.0, "dimensions_of_bonding": 3, "is_polar": false, "nearest_neighbours_Å": {"Cr–Se": 2.68}, "neighbours": {"Cr": "6 Se at 2.68 Å [CrSe₆ octahedron]", "Se": "6 Cr at 2.68 Å"}, "shortest_distances_of_other_pairs_Å": {"Cr–Cr": 3.11}, "lowest_mixture_of_other_formulas": [{"formula": "Cr3Se4", "space_group": "C2/m", "share_of_atoms": 0.875, "formation_energy_eV_per_atom": -0.826, "structure_is_from": "the Materials Project"}, {"formula": "Cr", "share_of_atoms": 0.125}], "energy_above_that_mixture_meV_per_atom": 38}, "measured": ["Measured at an unlisted temperature: a = 3.710 Å and c = 6.030 Å (Lotgering and Gorter, Journal of Physics and Chemistry of Solids 3, 238, 1957; COD 1537593). The relaxed volume is 7.1% larger.", "The measured magnetic order is antiferromagnetic, in a noncollinear, umbrella-like pattern, by neutron diffraction (Corliss et al., Physical Review, 1961).", "The measured Néel temperature is 280 K (quoted by Tajima et al., arXiv:2403.17408, 2024).", "A real order can be non-collinear, or repeat over a longer distance than any of the few arrangements that are calculated.", "Measured: density 6.1 g/cm³.", "Measured: volume 17.97 Å³/atom (diffraction).", "Measured: volume 17.69 Å³/atom (diffraction)."], "notes_on_the_results": {"notes": ["Its volume ends 7% larger than in the measured structure from which it began, which is beyond the usual error.", "Through its 6 Se, Cr shares faces with 2 Cr, edges with 6 Cr, and corners with 12 Cr (Cr–Se–Cr 132°).", "Another structure of this formula, one built by analogy with a form of MnSe, in space group Fm-3m, lies 9 meV per atom below the crystal. That structure has a formation energy of −0.694 eV per atom and 19.0 Å³ per atom, and is listed with 2 atoms in its primitive cell. On its own mesh of k-points, that structure's gap is zero in r²SCAN (a full calculation may find another magnetic order, and a gap that differs by about 1 eV).", "The relaxed crystal is itself among the listed phases, one from the Materials Project, and the Materials Project or the COD lists a sample in its space group.", "The Cr ions lie on a symmetry axis and, by a rough count from the net moment, may have their d level partly filled, and no run started from a Jahn–Teller distortion that alternates from ion to ion. So r²SCAN could have missed a gap that needs such a distortion, or an order of the orbitals or charges."]}, "run_times": {"relaxation_and_ground_state": ["r²SCAN single point, 10 runs (spin-polarised): from 6 s (4 atoms, 144 k-points) to 14 s (8 atoms, 484 k-points, light settings) on 4 vCPUs (AMD EPYC), summing to 92 s.", "r²SCAN single point, 6 runs (spin-polarised): from 10 s (8 atoms, 600 k-points) to 38 s (16 atoms, 1,100 k-points) on 16 vCPUs (AMD EPYC), summing to 98 s.", "r²SCAN relaxation (4 atoms, 600 k-points, spin-polarised, 5 steps): 15 s on 4 vCPUs (AMD EPYC).", "r²SCAN relaxation, 7 runs (spin-polarised): from 10 s (8 atoms, 224 k-points, 5 steps) to 17 s (4 atoms, 3,300 k-points, 5 steps) on 16 vCPUs (AMD EPYC), summing to 96 s.", "r²SCAN single point with band energies (4 atoms, 4,400 k-points, bands at 222 k-points, spin-polarised): 11 s on 16 vCPUs (AMD EPYC).", "r²SCAN single point with band energies, 2 runs (4 atoms, 4,400 k-points, spin-polarised): 19 s (bands at 18 k-points) and 21 s (bands at 10 k-points) on 4 vCPUs (AMD EPYC).", "Together these used 64 vCPU-minutes."]}}